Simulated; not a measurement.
{"formula": "Bi6ZrO12", "space_group": "R-3", "property": "surface energy and work function", "of": {"face": "(1 4 -5 0)", "termination": "2 O, with 2 O at 0.14 Å and Bi6ZrO4 at 0.40 Å beneath it as cut"}, "method": {"name": "r²SCAN on a slab", "program": "dft", "known_error": "In our r²SCAN tests, work functions were 0.2 eV too low on average and up to 0.7 (37 faces of 16 crystals), and five elements' mean surface energies within 21% of measurement; compounds' are untested."}, "notes": ["The surface stress is rough: in our test on one face of a metal, it went from 0.8 to 1.9 N/m with the mesh and the thickness.", "The cut breaks 10.6 Bi–O (2.21 to 2.66 Å) and 2.7 Zr–O (2.10 Å) bonds per nm², besides 2.7 Bi–O (2.71 Å) contacts, for the two new faces together.", "The slab is bare and stoichiometric. A learned potential (PET-OMat) chose its cut and starting positions, from which r²SCAN relaxed it, with its middle held. A reconstruction may have been missed, and no other thickness was tried.", "The values leave out spin–orbit coupling.", "The remaining notes are on the crystal's structure and ground state.", "Without a U, r²SCAN can turn an insulating oxide or halide with moments into a metal.", "r²SCAN can give a metal moments that are too large, or that the real one lacks, and can choose the wrong order."], "caution": "Some of these results are doubtful; see the notes after them.", "values": {"surface_energy_J_per_m2": null, "work_function_eV": null, "tensile_surface_stress_averaged_over_directions_N_per_m": 1.0, "outer_atoms_move_out_from_slab_middle_A": {"O": -0.59}}, "structure": {"cell": {"a": 10.237, "c": 9.611}, "sites": [["Bi", "18f", 0.0451, 0.2464, 0.6649], ["Zr", "3a", 0, 0, 0], ["O", "18f", 0.0395, 0.1898, 0.8827], ["O", "18f", 0.0378, 0.2056, 0.3824]], "relaxed_in": "r²SCAN", "starting_structure": "a calculated one from the Alexandria database", "slab": {"atoms": 114, "thickness_A": 11.6, "surface_cell": {"a": 9.61, "b": 15.96, "gamma": 101.6}}}, "ground_state": {"method": "r²SCAN", "program": "dft", "energy_above_hull_meV_per_atom": 91, "magnetic_order": "ferromagnetic", "kind_of_order_is_decided_in_this_method": false}, "notes_on_the_results": {"notes": ["Relaxed in a learned potential, the crystal would itself distort in this face's cell. That may have lowered the surface energy by up to 0.05 J/m², so it isn't given as a value. The slab's free planes may have distorted too, so its other values are less sure.", "The crystal has next to no gap, but the slab has one of 0.34 eV, and its Fermi level is taken at the middle of that. So its levels are unreliable, and aren't given as values.", "Relaxing forms new Bi–O bonds of 2.01 Å in place of severed ones.", "The slab loses the crystal's weak moments, of up to 0.15 μB, so its energy is counted from the crystal without them. A run can lose moments even where they would lower its energy, so a slab with moments may be lower.", "The atoms of so soft a crystal can stay where the learned potential left them, with forces under the limit, so the outer atoms' moves are unsure.", "Another cut of this face, which the learned potential puts about as low or lower, wasn't calculated to the end or failed a check.", "The remaining notes are on the crystal's structure and ground state.", "The magnetic order is undecided, since the lowest states are too close to rank with confidence.", "The ground state's Fermi level lies about 0.3 eV below a gap of about 3.1 eV, with 2 holes between them for every 19 atoms.", "By the formula's charges, its Bi has a partly filled s shell, so in the real crystal those ions may split into two valences, and have no moments. In our tests the lowest forms of BaBiO₃, SrBiO₃ and BiO₂ had two Bi sites and no moments."]}, "run_times": {"this_property": ["The learned potential PET-OMat, first guess at the structure, which DFT may not use (19 atoms): 10 s on 4 vCPUs (Intel Xeon).", "The learned potential PET-OMat, screening and relaxations of candidate slabs, 6 runs: from 10 s (at most 96 atoms) to 7.3 min (at most 96 atoms, 12 faces) on 16 vCPUs, summing to 18 min.", "r²SCAN relaxation in a fixed cell, 8 runs (spin-polarised, cell with vacuum): from 5.0 min (38 atoms, 36 k-points, 10 steps) to 38 min (114 atoms, 12 k-points, 15 steps) on 16 vCPUs, summing to 1.9 h.", "r²SCAN single point, 11 runs: from 68 s (19 atoms, 810 k-points) to 20 min (114 atoms, 24 k-points, spin-polarised, cell with vacuum) on 16 vCPUs, summing to 57 min.", "r²SCAN single point with band energies, 2 runs (cell with vacuum): 2.5 min (38 atoms, 81 k-points, bands at 20 k-points) and 9.3 min (114 atoms, 24 k-points, bands at 14 k-points) on 16 vCPUs (Intel Xeon).", "Together these used 54 vCPU-hours.", "These runs were for 6 cuts of its faces together."]}}